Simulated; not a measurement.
{"formula": "AgHg2BSe4", "space_group": "I-4", "property": "surface energy and band edges", "of": {"face": "(1 0 2)", "terminations": ["half a plane of Se, with Se at 1.38 Å and AgHg2BSe2 at 1.73 Å beneath it as cut", "half a plane of Se, with AgHg2BSe2 at 0.30 Å beneath it as cut"]}, "method": {"name": "r²SCAN+rVV10 on a slab", "program": "dft"}, "notes": ["The cut leaves half of one plane on each side, and a face that ends in a whole plane can have very different values.", "The cut breaks 5.3 Hg–Se (2.66 to 2.71 Å), 2.7 Ag–Se (2.60 Å) and 1.6 B–Se (2.07 Å) bonds per nm², for the two new faces together.", "The slab's two sides differ, so its energy and stress are their means, and any pair of numbers is in the order of the terminations.", "The slab is bare and stoichiometric. A learned potential (PET-OMat) chose its cut.", "The values leave out spin–orbit coupling.", "The remaining notes are on the crystal's structure and ground state.", "r²SCAN+rVV10 puts Cu's and Ag's filled d levels too high, so such a compound's gap is typically 0.6 to 1.1 eV too narrow, and can close.", "With spin–orbit coupling a gap in r²SCAN+rVV10 is usually too narrow, so it needn't be nearer the real one than the gap without."], "caution": "Some of these results are doubtful; see the notes after them.", "structure": {"cell": {"a": 5.777, "c": 11.376}, "sites": [["Ag", "2a", 0, 0, 0], ["Hg", "2b", 0, 0, 0.5], ["Hg", "2c", 0, 0.5, 0.25], ["B", "2d", 0, 0.5, 0.75], ["Se", "8g", 0.1994, 0.2916, 0.8583]], "relaxed_in": "r²SCAN+rVV10", "starting_structure": "a calculated one from the Alexandria database", "slab": {"atoms": 144, "thickness_A": 18.2, "surface_cell": {"a": 5.78, "b": 32.43, "gamma": 90.0}}}, "values": {"mean_surface_energy_J_per_m2": null, "ionisation_energy_eV": null, "electron_affinity_eV": null}, "ground_state": {"method": "r²SCAN+rVV10", "program": "dft", "energy_above_hull_meV_per_atom": 49, "magnetic_order": "none"}, "notes_on_the_results": {"notes": ["As cut, the slab seems to have an electric field inside, from a polar cut or from charge that passes between its sides, and it wasn't relaxed. Another termination of this face needn't have one. Such a field tilts a slab's levels, and makes its energy depend on its thickness. So its figures are unreliable, and none is given as a value."], "on_the_method": {"known_error": "None applies, since it gives no value."}}, "run_times": {"this_property": ["The learned potential PET-OMat, first guess at the structure, which DFT may not use (8 atoms): 9 s on 4 vCPUs (AMD EPYC).", "The learned potential PET-OMat, screening and relaxations of candidate slabs, 4 runs (at most 128 atoms): from 1.7 min (1 face) to 8.9 min (13 faces) on 16 vCPUs (AMD EPYC), summing to 14 min.", "r²SCAN+rVV10 single point, 19 runs: from 20 s (48 atoms, 3 k-points, cell with vacuum) to 13 min (144 atoms, 20 k-points, cell with vacuum) on 16 vCPUs (AMD EPYC), summing to 45 min.", "r²SCAN+rVV10 single point, 9 runs: from 19 s (8 atoms, 144 k-points) to 2.8 min (48 atoms, 10 k-points, cell with vacuum) on 4 vCPUs, summing to 9.7 min.", "r²SCAN+rVV10 relaxation in a fixed cell, 2 runs (48 atoms, cell with vacuum): 7 s (8 k-points, 7 steps) and 7 s (6 k-points, 10 steps) on one H100 GPU.", "r²SCAN+rVV10 relaxation in a fixed cell, 2 runs (cell with vacuum): 3.2 min (80 atoms, 6 k-points, 10 steps) and 3.4 min (72 atoms, 8 k-points, 9 steps) on 16 vCPUs (AMD EPYC).", "r²SCAN+rVV10 single point with band energies, 2 runs (cell with vacuum): 3.8 min (80 atoms, 12 k-points, bands at 14 k-points) and 4.0 min (72 atoms, 10 k-points, bands at 22 k-points) on 16 vCPUs (AMD EPYC).", "r²SCAN+rVV10 single point with band energies, 2 runs (8 atoms, bands at 1 k-point): 10 s (75 k-points) and 10 s (5×5×5 k-mesh) on 4 vCPUs (AMD EPYC).", "HSE06 single point with band energies, 2 runs (8 atoms, 75 k-points): 31 s (bands at 2 k-points) and 33 s (bands at 3 k-points) on 16 vCPUs (AMD EPYC).", "HSE06 single point (8 atoms, 75 k-points): 37 s on 16 vCPUs (AMD EPYC).", "HSE06 single point (48 atoms, 3 k-points, cell with vacuum): 2.6 min on 16 vCPUs (AMD EPYC).", "Together these used 21 vCPU-hours and 14 s of an H100.", "These runs were for 7 cuts of its faces together."]}}